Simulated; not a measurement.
{"formula": "Rh2B", "space_group": "Pnma", "property": "phonon-limited electrical resistivity", "method": {"name": "Harmonic phonons and their coupling to the electrons by linear response in r²SCAN, without spin–orbit coupling, and then the Boltzmann equation, whose result our own script scales to the converged plasma energy", "program": "dft", "known_error": "In our tests it gave 0.35 to 1.6 times the measured resistivities of 37 compounds, and typically 0.85 times."}, "notes": ["The mesh of phonons stands for a supercell 11 Å wide. The electrons' smearing of 0.4 eV, with which the phonons were calculated, can hide a weak charge-density wave. For the sums over the Fermi surface, the phonons and their coupling were interpolated onto a much denser mesh.", "The resistivity that is given without an axis is the inverse of the conductivity's mean over directions, the mean free path is a mean too, and the plasma energy a root mean square.", "In our tests on 20 superconductors, λ in r²SCAN was typically 1.5 times the value inferred from experiment."], "caution": "Some of these results are doubtful; see the notes after them.", "values": {"resistivity_300K_microohm_cm": 63, "resistivity_by_axis_300K_microohm_cm": {"a": 57, "b": 57, "c": 80}, "resistivity_rise_300K_percent_per_K": 0.37, "resistivity_77K_microohm_cm": 10, "resistivity_of_8nm_wire_along_best_of_three_axes_300K_microohm_cm": 69, "current_weighted_mean_free_path_300K_nm": 2.3, "drude_lifetime_300K_fs": 7.1, "electronic_thermal_conductivity_by_wiedemann_franz_300K_W_per_m_K": 12, "plasma_energy_eV": 3.3, "plasma_energy_by_axis_eV": {"a": 3.5, "b": 3.5, "c": 2.9}, "root_mean_square_fermi_speed_1e6_m_per_s": 0.26, "states_of_both_spins_at_fermi_level_per_eV_per_atom": 0.7, "electron_phonon_coupling_lambda": 0.56, "transport_electron_phonon_coupling": 0.57, "phonon_energy_below_which_half_of_the_transport_coupling_lies_meV": 16, "phonon_energy_below_which_half_of_the_resistivity_at_77K_lies_meV": 11}, "structure": {"cell": {"a": 5.284, "b": 3.812, "c": 6.836}, "sites": [["Rh", "4c", 0.0017, 0.25, 0.1476], ["Rh", "4c", 0.1204, 0.25, 0.5989], ["B", "4c", 0.227, 0.25, 0.8979]], "relaxed_in": "r²SCAN", "starting_structure": "a calculated one from the Materials Project"}, "ground_state": {"method": "r²SCAN", "program": "dft", "energy_above_hull_meV_per_atom": 83, "magnetic_order": "none"}, "notes_on_the_results": {"notes": ["In μΩ cm, the resistivity is 1207 times the transport coupling, λ_tr, over the square of the plasma energy in eV, times 0.94 for how fully 300 K excites the phonons, and times 1.07 for the rest: the current favours the states that scatter least, and the bands change within kT of the Fermi level. The rise with temperature and the value at 77 K are by Ziman's formula, which at 77 K lay 10 to 80% above the full Boltzmann equation in our tests.", "The mean free path is so short that a real crystal's resistivity would begin to saturate, below the value given. The wire is a square one along a, the best of three directions at right angles, whose walls scatter every electron diffusely. Wires in other directions may differ: in our two tests on cubic metals, they gave up to 7% more in NiAl, and about twice as much in ReO₃.", "The mean free path isn't scaled to the converged plasma energy, and its convergence with the mesh for the Fermi surface wasn't checked. With an eighth of the points on the mesh for the Fermi surface, the resistivity comes out within 1%, and the wire's differs by under 1%. The density of states on the mesh for the Fermi surface is 3% below the converged one, so λ is probably about as much too low. The figure that is given for the states at the Fermi level is the converged one, and not the mesh's. The phonons' own mesh wasn't refined. At q = (0, 0, 0.5), q = (0, 0.5, 0), q = (0, 0.5, 0.5), q = (0.5, 0, 0.5), q = (0.5, 0.5, 0) and q = (0.5, 0.5, 0.5) in the reciprocal axes of the cell that is given, where a distortion would double the primitive cell, the phonons are merely interpolated, so an instability there could be missed.", "The remaining notes are on the crystal's structure and ground state.", "The crystal lies 83 meV per atom above another structure of this formula, one from our own calculations in space group P2_1/m."]}, "run_times": {"this_property": ["r²SCAN single point, 2 runs (12 atoms): 7 s (72 k-points) and 22 s (630 k-points) on 4 vCPUs (AMD EPYC).", "r²SCAN relaxation (12 atoms, 280 k-points, 3 steps): 4 s on 16 vCPUs (AMD EPYC).", "r²SCAN DFPT electron–phonon coupling with its ground state, Boltzmann resistivity and Eliashberg equations (12 atoms, 324 k-points, 12-point q-mesh, 6,144-point fine k- and q-mesh): 2.1 h on 60 vCPUs (Intel Xeon).", "Together these used 129 vCPU-hours."]}}